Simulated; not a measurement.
{"series": "Competing phases: rutile TiO₂ with n times 1 C for Ti, in the lowest arrangement found, stress-free", "what_changes": "the share", "about": "These values are gathered from the members' own records, and the series may have further members that aren't given here. A pair of members is compared in the methods that have both. The methods disagree on it if two put it in opposite orders, each by more than any stated margin, and it's otherwise too close to tell if one is within that margin. Signs are counted likewise. A percentage is null where the mean size is within the margin. Agreement between methods doesn't show that they're right.", "quantities": [{"quantity": "the anatase phase's energy over the rutile one's, in meV per formula unit", "methods_and_checks": [{"for": ["n = 0"], "about": "DFT in VASP at 0 K, in small ordered cells, from structures that the learned potential PET-MAD proposed. Each functional has its own relaxations, but for HSE06, which is on the r²SCAN+rVV10 structures. Of the checks against measurements that bear on such cells, r²SCAN+rVV10 passed none and missed 1, as the members' records say. Every method here puts undoped anatase, brookite and α-PbO₂-type TiO₂ below rutile, though all three are measured to lie above it."}, {"for": ["n = 1 in 16 formula units, Ti₁₅CO₃₂", "n = 1 in 8 formula units, Ti₇CO₁₆"], "about": "DFT in VASP at 0 K, in small ordered cells, from structures that the learned potential PET-MAD proposed. Each functional has its own relaxations, but for HSE06, which is on the r²SCAN+rVV10 structures. Of the checks against measurements that bear on such cells, r²SCAN+rVV10 passed none and missed 1, as the members' records say. A doped cell is one arrangement in one shape of cell, either of which can decide the sign of a change. Every method here puts undoped anatase, brookite and α-PbO₂-type TiO₂ below rutile, though all three are measured to lie above it."}], "members": [{"member": "n = 0", "r²SCAN+rVV10": -4.3, "PBEsol": -62.8, "LDA": -34.6, "HSE06": -91.3}, {"member": "n = 1 in 16 formula units, Ti₁₅CO₃₂", "r²SCAN+rVV10": 21.6, "PBEsol": -33.1, "LDA": -4.3, "HSE06": -58.9}, {"member": "n = 1 in 8 formula units, Ti₇CO₁₆", "r²SCAN+rVV10": 66.8, "PBEsol": 13.9, "LDA": 43.2, "HSE06": 0.7}], "agreement": {"margin": 1.5, "all methods": {"on_each_member's_sign": {"agree": 1, "disagree": 1, "too_close_to_tell": 1}, "on_each_pair's_order": {"agree": 3, "disagree": 0}}, "PBEsol against r²SCAN+rVV10": {"on_each_member's_sign": {"agree": 2, "disagree": 1}, "on_each_pair's_order": {"agree": 3, "disagree": 0}, "mean_difference": -55.4, "mean_absolute_difference_as_percent_of_the_mean_size": 179.2, "mean_absolute_difference_in_changes_between_members_as_percent_of_their_mean_size": 7.9}, "LDA against r²SCAN+rVV10": {"on_each_member's_sign": {"agree": 2, "disagree": 1}, "on_each_pair's_order": {"agree": 3, "disagree": 0}, "mean_difference": -26.6, "mean_absolute_difference_as_percent_of_the_mean_size": 86.1, "mean_absolute_difference_in_changes_between_members_as_percent_of_their_mean_size": 9.4}, "HSE06 against r²SCAN+rVV10": {"on_each_member's_sign": {"agree": 1, "disagree": 1, "too_close_to_tell": 1}, "on_each_pair's_order": {"agree": 3, "disagree": 0}, "mean_difference": -77.9, "mean_absolute_difference_as_percent_of_the_mean_size": 252.0, "mean_absolute_difference_in_changes_between_members_as_percent_of_their_mean_size": 29.4}}}, {"quantity": "the α-PbO₂-type phase's energy over the rutile one's, in meV per formula unit", "methods_and_checks": [{"for": ["n = 0"], "about": "DFT in VASP at 0 K, in small ordered cells, from structures that the learned potential PET-MAD proposed. Each functional has its own relaxations, but for HSE06, which is on the r²SCAN+rVV10 structures. Of the checks against measurements that bear on such cells, r²SCAN+rVV10 passed none and missed 1, as the members' records say. Every method here puts undoped anatase, brookite and α-PbO₂-type TiO₂ below rutile, though all three are measured to lie above it."}, {"for": ["n = 1 in 16 formula units, Ti₁₅CO₃₂", "n = 1 in 8 formula units, Ti₇CO₁₆"], "about": "DFT in VASP at 0 K, in small ordered cells, from structures that the learned potential PET-MAD proposed. Each functional has its own relaxations, but for HSE06, which is on the r²SCAN+rVV10 structures. Of the checks against measurements that bear on such cells, r²SCAN+rVV10 passed none and missed 1, as the members' records say. A doped cell is one arrangement in one shape of cell, either of which can decide the sign of a change. Every method here puts undoped anatase, brookite and α-PbO₂-type TiO₂ below rutile, though all three are measured to lie above it."}], "members": [{"member": "n = 0", "r²SCAN+rVV10": -26.6, "PBEsol": -22.4, "LDA": -28.5, "HSE06": -6.2}, {"member": "n = 1 in 16 formula units, Ti₁₅CO₃₂", "r²SCAN+rVV10": -9.1, "PBEsol": -5.3, "LDA": -13.2, "HSE06": 9.1}, {"member": "n = 1 in 8 formula units, Ti₇CO₁₆", "r²SCAN+rVV10": 24.3, "PBEsol": 25.8, "LDA": 18.3, "HSE06": 43.9}], "agreement": {"margin": 1.5, "all methods": {"on_each_member's_sign": {"agree": 2, "disagree": 1}, "on_each_pair's_order": {"agree": 3, "disagree": 0}}, "PBEsol against r²SCAN+rVV10": {"on_each_member's_sign": {"agree": 3, "disagree": 0}, "on_each_pair's_order": {"agree": 3, "disagree": 0}, "mean_difference": 3.17, "mean_absolute_difference_as_percent_of_the_mean_size": 15.8, "mean_absolute_difference_in_changes_between_members_as_percent_of_their_mean_size": 5.3}, "LDA against r²SCAN+rVV10": {"on_each_member's_sign": {"agree": 3, "disagree": 0}, "on_each_pair's_order": {"agree": 3, "disagree": 0}, "mean_difference": -4.0, "mean_absolute_difference_as_percent_of_the_mean_size": 20.0, "mean_absolute_difference_in_changes_between_members_as_percent_of_their_mean_size": 8.1}, "HSE06 against r²SCAN+rVV10": {"on_each_member's_sign": {"agree": 2, "disagree": 1}, "on_each_pair's_order": {"agree": 3, "disagree": 0}, "mean_difference": 19.4, "mean_absolute_difference_as_percent_of_the_mean_size": 97.0, "mean_absolute_difference_in_changes_between_members_as_percent_of_their_mean_size": 4.3}}}]}